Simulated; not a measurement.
{"formula": "K3CeY2Se6", "space_group": "C2/m", "property": "refractive index and optical absorption", "method": {"name": "r²SCAN+rVV10 by independent particles, moved to HSE06's gap, without excitons, local fields, phonons or spin–orbit coupling", "program": "dft", "known_error": "We have no test on magnets, and in our tests on 54 other crystals with direct gaps over 1.2 eV, it missed the refractive index measured below the gap by 3% on average."}, "notes": ["Spin–orbit coupling, which is left out, splits a partly filled f shell, and may change the gap and this spectrum markedly.", "The onsets share the error of HSE06's gap. We have no test on such magnets, and in our tests on 44 magnetic insulators of 3d metals HSE06 missed the measured gap by 0.7 eV on average.", "Coordinates of k are in the reciprocal axes of the conventional cell.", "The remaining notes are on the crystal's structure and ground state.", "r²SCAN leaves the 4f electron of trivalent Ce at the Fermi level, which can make an insulator a metal. A partly filled 4f shell has several states in r²SCAN, and a calculation can end in one that is up to 0.1 eV per atom above the lowest.", "r²SCAN+rVV10 can choose the wrong magnetic order, or give one to a crystal that really has none."], "caution": "Some of these results are doubtful; see the notes after them.", "values": {"refractive_index_at_long_wavelengths": 2.07, "electronic_permittivity": 4.28, "refractive_index_at_589_nm": 2.13, "refractive_index_at_589_nm_by_polarisation": {"perpendicular to the ab plane": 2.06, "along a": 2.16, "along b": 2.16}, "birefringence_at_long_wavelengths": 0.092, "birefringence_at_589_nm": 0.107, "abbe_number": 24, "onset_of_direct_absorption_at_1_per_μm_eV": 3.23, "onset_above_band_gap_eV": 0.4, "onset_of_direct_absorption_at_10_per_μm_eV": 5.22, "direct_absorption_at_589_nm_per_μm": 0, "efficiency_of_an_ideal_solar_cell_0.5_μm_thick_by_direct_absorption_percent": 1.3}, "structure": {"cell": {"a": 7.346, "b": 12.726, "c": 7.938, "beta": 107.99}, "sites": [["K", "2a", 0, 0, 0], ["K", "4g", 0, 0.3353, 0], ["Ce", "2d", 0, 0.5, 0.5], ["Y", "4h", 0, 0.1669, 0.5], ["Se", "4i", 0.2273, 0, 0.7095], ["Se", "8j", 0.2413, 0.3288, 0.7099]], "relaxed_in": "r²SCAN+rVV10", "starting_structure": "a calculated one from the Alexandria database"}, "ground_state": {"method": "r²SCAN+rVV10", "program": "dft", "energy_above_hull_meV_per_atom": 4, "magnetic_order": "ferromagnetic", "kind_of_order_is_decided_in_this_method": false}, "notes_on_the_results": {"notes": ["Every transition is moved up by 2.19 eV, which makes the least direct gap 3.12 eV, as in HSE06. The band gap in HSE06 is 2.83 eV, and without a phonon or the flip of a spin nothing is absorbed between the two.", "The transition across r²SCAN+rVV10's least direct gap, at the zone-boundary point k = (0, 1, 0), is weak: its Kane energy 2|p|²/m is 0.01 eV, as a mean over polarisations. The first transition at that point whose mean Kane energy is 1 eV or more lies 2.09 eV higher.", "Some polarisation reaches 1 per μm at 3.21 eV, but from 3.34 to 4.92 eV none does, and only at 5.10 eV do they all. The first polarisation lies along b and the last perpendicular to the ab plane, 90° apart. In between, the strongest absorption falls back to 0.16 per μm, at 4.52 eV.", "Up to 10 eV, the mean ε₂, smoothed by 0.1 eV, has peaks of 7.6 at 5.8 eV, 7.4 at 8.2 eV and 7.9 at 9.2 eV.", "Sunlight (AM1.5G) offers 2.9 mA/cm² above the band gap of 2.83 eV, of which a film 500 nm thick on a mirror, with no reflection at its front, absorbs 0.6 by direct transitions. With only the radiative loss of a perfect absorber with that gap, a film's efficiency would be 1.3%. That is as uncertain as the absorption near the edge.", "The shift exceeds the gap that it corrects, so the strength of the absorption near the edge is uncertain. Where that absorption is strong, the index is uncertain too, even at long wavelengths. In a magnet one shift for all transitions is crude, and those within an ion's own shell, which colour many such crystals, are missing. r²SCAN+rVV10 misplaces the f levels of Ce, so the transitions from or to them are unreliable.", "A weaker band lies below the main absorption, and the onset at 1 per μm may be either's.", "The remaining notes are on the crystal's structure and ground state.", "The magnetic order is undecided, since the lowest states are too close to rank with confidence. The spins lie 7.3 Å or more apart and hardly couple, so they would be paramagnetic at all but the lowest temperatures.", "Beside the open 4f shell of trivalent Ce, the gap in r²SCAN+rVV10 usually opens at the 4f levels, and one of this size was typically a third of HSE06's in our tests."]}, "run_times": {"this_property": ["HSE06 single point with band energies (12 atoms, 3×3×3 k-mesh, bands at 5 k-points, spin-polarised): 6.1 min on 16 vCPUs (Intel Xeon).", "r²SCAN+rVV10 single point with independent-particle optics, 2 runs (12 atoms, 120 k-points, spin-polarised): 2.1 min (1 k-point for the optics, 42 empty bands) and 14 min (85 empty bands, k·p interpolation between the k-points) on 16 vCPUs (Intel Xeon).", "Together these used 6.0 vCPU-hours."]}}